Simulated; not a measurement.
{"formula": "VMn2Co5", "space_group": "I4/mmm", "property": "relaxed structure and formation energy", "method": {"name": "r²SCAN", "program": "dft", "known_error": "On magnetic metals in our tests, it missed measured formation enthalpies by 0.08 eV per atom and volumes by 2% on average. Its competing phases and elements may have used any of our builds. Put on one zero, their energies agreed within 0.13 meV per atom in nine of ten, but about one magnetic run in fifty ended in another state."}, "notes": ["A learned potential took the relaxation's first steps, and DFT finished it. No distortion of lower symmetry was looked for, except any that an order of spins or orbitals brings, so the crystal may be unstable against one.", "The hull is built from a list of measured and predicted phases of these elements, in the same method. Most of those were relaxed by a learned potential and then loosely by DFT, which in a few left the potential's cell as it was.", "In our tests the cohesive energies of 22 transition metals missed by 0.4 eV per atom on average, and a compound carries its elements' errors in proportion.", "The states at the Fermi level are averaged over about 0.1 eV.", "A label such as Co1 counts that element's sites, in the structure's order.", "The formation energy is relative to bcc V, antiferromagnetic δ-Mn (lower in r²SCAN than its usual form) and ferromagnetic fcc Co (lower in r²SCAN than its usual form).", "Our list of phases has no other structure of this formula, so none was compared.", "r²SCAN puts the magnetic metals Cr, Fe and Co too low in energy beside many of their compounds, so one that has been made can seem unstable, most of all where that element is among its competing phases. In our tests, the formation energies of CoSb, Co₂P, Zr₂Co, HfCo₂, FeGe, FeSi and Cr₃Si lay about 0.1 to 0.2 eV per atom above measured ones, but those of Pt's alloys with Cr or Fe (CrPt₃, FePt, FePt₃ and Fe₃Pt) lay about as far below.", "r²SCAN can give a metal moments that are too large, or that the real one lacks, and can choose the wrong order."], "values": {"formation_energy_eV_per_atom": -0.124, "energy_above_hull_meV_per_atom": 39, "cohesive_energy_eV_per_atom": 4.47, "band_gap_eV": 0.0, "states_at_fermi_level_per_eV_per_atom": 0.62, "unenhanced_sommerfeld_coefficient_mJ_per_K2_per_mol_of_atoms": 1.47, "density_g_per_cm3": 8.01, "volume_Å3_per_atom": 11.81, "magnetic_order": "ferrimagnetic", "kind_of_order_is_decided_in_this_method": true, "net_moment_μB_per_formula_unit": 15.18, "dimensions_of_bonding": 3, "is_polar": false, "nearest_neighbours_Å": {"Co–Co": 2.45, "V–Co": 2.45, "Mn–Co": 2.52}, "neighbours": {"V": "12 Co (8 at 2.45 and 4 at 2.86 Å) and 2 Mn at 2.89 Å", "Mn": "9 Co (4 at 2.52, 4 at 2.53 and 1 at 2.87 Å), 4 Mn at 2.86 Å and 1 V at 2.89 Å", "Co1": "8 Co at 2.45 Å, 4 V at 2.86 Å and 2 Mn at 2.87 Å", "Co2": "2 V at 2.45 Å, 7 Co (2 at 2.45, 1 at 2.75 and 4 at 2.86 Å) and 4 Mn (2 at 2.52 and 2 at 2.53 Å)"}, "lowest_mixture_of_other_formulas": [{"formula": "VMnCo2", "space_group": "Fm-3m", "share_of_atoms": 0.5, "formation_energy_eV_per_atom": -0.212, "structure_is_from": "our own calculations"}, {"formula": "MnCo2", "space_group": "Cmmm", "share_of_atoms": 0.375, "formation_energy_eV_per_atom": -0.151, "structure_is_from": "our own calculations"}, {"formula": "Co", "share_of_atoms": 0.125}], "energy_above_that_mixture_meV_per_atom": 39}, "structure": {"cell": {"a": 4.049, "c": 11.524}, "sites": [["V", "2a", 0, 0, 0], ["Mn", "4e", 0, 0, 0.2508], ["Co", "2b", 0, 0, 0.5], ["Co", "8g", 0, 0.5, 0.1192]], "relaxed_in": "r²SCAN", "before_relaxation": {"source": "a calculated one from the Alexandria database", "space_group": "I4/mmm", "cell": {"a": 3.984, "c": 11.724}, "sites": [["V", "2a", 0, 0, 0], ["Mn", "4e", 0, 0, 0.2509], ["Co", "2b", 0, 0, 0.5], ["Co", "8g", 0, 0.5, 0.1243]]}}, "run_times": {"relaxation_and_ground_state": ["The learned potential PET-OMat, first guess at the structure, which DFT may not use (8 atoms): 8 s on 4 vCPUs (AMD EPYC).", "r²SCAN single point, 3 runs (8 atoms, spin-polarised): from 25 s (100 k-points) to 2.3 min (400 k-points, light settings) on 4 vCPUs (Intel Xeon), summing to 3.4 min.", "r²SCAN relaxation, 3 runs (spin-polarised): from 12 s (8 atoms, 400 k-points, 6 steps) to 1.7 min (16 atoms, 196 k-points, 10 steps) on 16 vCPUs (Intel Xeon), summing to 2.6 min.", "r²SCAN single point, 12 runs (spin-polarised): from 12 s (8 atoms, 400 k-points, light settings) to 32 s (8 atoms, 864 k-points) on 4 vCPUs (Intel Xeon), summing to 4.4 min.", "r²SCAN single point, 9 runs (16 atoms, spin-polarised): from 7 s (200 k-points, light settings) to 33 s (432 k-points) on 16 vCPUs, summing to 2.9 min.", "r²SCAN single point with band energies (8 atoms, 864 k-points, bands at 187 k-points, spin-polarised): 25 s on 16 vCPUs (Intel Xeon).", "Together these used 2.1 vCPU-hours."]}}